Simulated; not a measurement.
{"formula": "C16H10N2OS", "space_group": "P-1", "property": "refractive index and optical absorption", "method": {"name": "r²SCAN+rVV10 by independent particles, moved to HSE06's gap, without excitons, local fields, phonons or spin–orbit coupling", "program": "dft", "known_error": "In our tests on three crystals of molecules or rare-gas atoms the refractive index was 6 to 9% too high, partly because their relaxed cells are denser than the measured ones."}, "notes": ["Local fields, which are strong in a molecule or a molecular ion, would lower the index most along its bonds, and can halve the birefringence, though they hardly changed a carbonate's.", "The onsets rest on HSE06's gap, which is too narrow in such crystals, and leave out excitons, which lower a real edge and so take back much of that error, or reverse it. In our two tests, that gap lay 0.3 and 0.4 eV above the measured edge of absorption.", "Coordinates of k are in the reciprocal axes of the conventional cell."], "caution": "The crystal's structure or ground state is in some doubt; see the notes after the results.", "values": {"refractive_index_at_long_wavelengths": 1.94, "electronic_permittivity": 3.76, "refractive_index_at_589_nm": 2.09, "refractive_index_at_589_nm_by_polarisation": {"at 41° from c": 1.7, "at 39° from a": 2.24, "at 32° from b": 2.29}, "birefringence_at_long_wavelengths": 0.441, "birefringence_at_589_nm": 0.592, "abbe_number": null, "onset_of_direct_absorption_at_1_per_μm_eV": 2.54, "onset_above_band_gap_eV": 0.04, "onset_of_direct_absorption_at_10_per_μm_eV": 2.63, "direct_absorption_at_589_nm_per_μm": 0, "efficiency_of_an_ideal_solar_cell_0.5_μm_thick_by_direct_absorption_percent": 10.1}, "structure": {"cell": {"a": 6.679, "b": 8.544, "c": 11.229, "alpha": 99.07, "beta": 92.99, "gamma": 90.78}, "sites": [["C", "2i", 0.0187, 0.2015, 0.4662], ["C", "2i", 0.02, 0.9914, 0.1848], ["C", "2i", 0.0302, 0.7736, 0.6516], ["C", "2i", 0.0758, 0.7121, 0.4382], ["C", "2i", 0.076, 0.1377, 0.2462], ["C", "2i", 0.1356, 0.9031, 0.0893], ["C", "2i", 0.1574, 0.1016, 0.7969], ["C", "2i", 0.1681, 0.2511, 0.8713], ["C", "2i", 0.1717, 0.6617, 0.6732], ["C", "2i", 0.2175, 0.6006, 0.4596], ["C", "2i", 0.244, 0.2244, 0.2185], ["C", "2i", 0.2655, 0.5759, 0.577], ["C", "2i", 0.3125, 0.0615, 0.719], ["C", "2i", 0.3249, 0.3584, 0.8686], ["C", "2i", 0.469, 0.1688, 0.7155], ["C", "2i", 0.4754, 0.316, 0.7895], ["H", "2i", 0.035, 0.7293, 0.3465], ["H", "2i", 0.1309, 0.1157, 0.4828], ["H", "2i", 0.2105, 0.6439, 0.7649], ["H", "2i", 0.2867, 0.53, 0.3846], ["H", "2i", 0.3123, 0.947, 0.6623], ["H", "2i", 0.3313, 0.4724, 0.9269], ["H", "2i", 0.3737, 0.4878, 0.5942], ["H", "2i", 0.4022, 0.6005, 0.2128], ["H", "2i", 0.4119, 0.863, 0.3452], ["H", "2i", 0.4939, 0.8852, 0.9383], ["O", "2i", 0.3677, 0.84, 0.9609], ["N", "2i", 0.2972, 0.9533, 0.0486], ["N", "2i", 0.3732, 0.3111, 0.2049], ["S", "2i", 0.0325, 0.7137, 0.0343]], "relaxed_in": "r²SCAN+rVV10", "starting_structure": "a measured one from the Crystallography Open Database"}, "ground_state": {"method": "r²SCAN+rVV10", "program": "dft", "energy_above_hull_meV_per_atom": 316, "magnetic_order": "none"}, "notes_on_the_results": {"notes": ["Every transition is moved up by 0.68 eV, which makes the least direct gap 2.49 eV, as in HSE06. That is also its band gap.", "The transition across r²SCAN+rVV10's least direct gap, at the zone-boundary point k = (0.5, −0.5, 0), is forbidden or nearly so: its Kane energy 2|p|²/m is under 0.01 eV. The first transition at that point whose mean Kane energy is 1 eV or more lies 2.56 eV higher.", "Some polarisation reaches 1 per μm at 2.51 eV, and at 2.67 eV all of them do, a spread of 0.16 eV. The first polarisation lies at 33° from a and the last at 30° from a, 63° apart.", "Up to 9 eV, the mean ε₂, smoothed by 0.1 eV, has 5 peaks, of which the lowest in energy and the most prominent are 2.3 at 2.7 eV, 2.9 at 4.1 eV, 3.1 at 5.2 eV and 6.0 at 6.0 eV.", "The mean index rises by 0.4216 from 656 to 486 nm, for an Abbe number of 2.6, which doesn't count, since the crystal absorbs at or near those wavelengths.", "Sunlight (AM1.5G) offers 6.3 mA/cm² above the band gap of 2.49 eV, of which a film 500 nm thick on a mirror, with no reflection at its front, absorbs 5.0. With only the radiative loss of a perfect absorber with that gap, a film's efficiency would be 10.1%.", "The remaining notes are on the crystal's structure and ground state.", "In our tests on crystals of molecules, so narrow a gap in r²SCAN+rVV10 was typically 25 to 40% narrower than HSE06's, which may itself be too narrow."]}, "run_times": {"this_property": ["HSE06 single point with band energies (60 atoms, 18 k-points, bands at 6 k-points): 50 s on 32 vCPUs (Intel Xeon).", "r²SCAN+rVV10 single point with independent-particle optics (60 atoms, 36 k-points, 18-point k-mesh for the optics, 246 bands, k·p interpolation between the k-points): 26 s on 16 vCPUs (AMD EPYC).", "r²SCAN+rVV10 single point with independent-particle optics (60 atoms, 36 k-points, 1 k-point for the optics, 79 empty bands): 51 s on 16 vCPUs (Intel Xeon).", "Together these used 47 vCPU-minutes."]}}